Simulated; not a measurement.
{"formula": "Ru", "space_group": "P6_3/mmc", "property": "orbital make-up of the electronic states", "method": {"name": "r²SCAN, with Löwdin's projections of the states", "program": "our DFT code", "known_error": "In our tests on 61 crystals, our DFT code and VASP agreed within 0.05 eV on a centre and 1 point on a share nine times in ten, but another choice of orbitals often changes a share by 10 to 60% of itself, and typically moves a centre by 0.1 eV, or by 0.3 for an early metal's d and 0.7 for a metal's p."}, "notes": ["Our DFT code projects the states on free atoms' orbitals, made orthogonal by Löwdin's method, and our own script averages over energy, so counts and shares are approximate.", "A shell's centre is the mean energy of the middle 80% of its filled states, over all its element's atoms, and its marks are the means around their 10% and 90% points. Its count includes its share of the bonds, so a formally empty shell has one too.", "Energies are from the Fermi level, and states are counted down to −12 eV. A shell may have gaps between its marks, so its centre is a mean and needn't be a level. Weight in a distant band can pull a mark far out, and the centre too.", "Densities of states are of both spins, and are converged to about 5%, except beside narrow peaks and in dips. Those at the Fermi level are averaged over about 0.1 eV, so beside a steep edge they take in its tail.", "The rest of the states lies in shells that aren't named, such as most elements' outer s, or in no orbital, as between the atoms. Most metals' empty p shells aren't projected on, so their neighbours' counts and shares take in part of that weight.", "The remaining notes are on the crystal's structure and ground state.", "A crystal with this formula and space group has been made, but this one began from another, predicted structure, and needn't have the same arrangement of atoms."], "values": {"filled_shells": {"Ru 4d": {"electrons_per_atom": 7.1, "centre_eV": -3.2, "lower_mark_eV": -5.6, "upper_mark_eV": -0.7}}, "states_at_the_fermi_level_per_eV_per_atom": 1.06, "mean_states_per_eV_per_atom_in_ranges_from_the_fermi_level": {"−1.5 to 0 eV": 1.03, "−0.3 to 0 eV": 1.19, "0 to 0.3 eV": 0.97, "0 to 1.5 eV": 1.08}, "shares_at_the_fermi_level_percent": {"Ru 4d": 94, "the rest": 6}, "states_at_the_fermi_level_per_eV_per_atom_of_its_element": {"Ru 4d": 0.99}}, "structure": {"cell": {"a": 2.688, "c": 8.652}, "sites": [["Ru", "2a", 0, 0, 0], ["Ru", "2c", "1/3", "2/3", 0.25]], "relaxed_in": "r²SCAN", "starting_structure": "a calculated one from the Alexandria database"}, "ground_state": {"method": "r²SCAN", "program": "our DFT code", "energy_above_hull_meV_per_atom": 89, "magnetic_order": "none"}, "notes_on_the_results": {"notes": ["Within 1.5 eV of the Fermi level the density of states, per eV and atom and averaged over about 0.1 eV, is highest (1.57) at the upper end of that range. Within 1.5 eV of the Fermi level it is lowest (0.87) at −0.95 eV.", "The remaining notes are on the crystal's structure and ground state.", "Another structure of this formula, a measured one (COD 9017842) in space group P6_3/mmc too but with its atoms arranged differently, lies 88 meV per atom below the crystal."]}, "run_times": {"this_property": ["Our DFT code, r²SCAN single point with density of states (4 atoms, 900 k-points, 6,272-point k-mesh for the density of states): 15 s on 4 vCPUs (AMD EPYC)."]}}